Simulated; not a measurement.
{"formula": "BaPbCl4", "space_group": "P4/mmm", "property": "band gap", "method": {"name": "HSE06, without phonons or spin–orbit coupling, but for the values that name the coupling", "program": "dft", "known_error": "In our tests on ten halides of Tl or Pb, HSE06 without spin–orbit coupling missed the measured gap by 0.3 eV on average, either way."}, "notes": ["The change that spin–orbit coupling makes to the gap is from HSE06 made self-consistent with it.", "In our tests on five halides of Tl or Pb, HSE06's gap with the coupling was 0.4 to 1.0 eV narrower than the measured one."], "structure": {"cell": {"a": 5.028, "c": 7.146}, "sites": [["Ba", "1a", 0, 0, 0], ["Pb", "1d", 0.5, 0.5, 0.5], ["Cl", "4i", 0, 0.5, 0.2606]], "relaxed_in": "r²SCAN+rVV10", "starting_structure": "a calculated one from the Alexandria database"}, "values": {"band_gap_eV": 4.23, "gap_type": "indirect", "valence_top_at": "R", "conduction_bottom_at": "Z", "least_direct_gap_eV": 4.79, "least_direct_gap_at": "Z", "band_gap_with_spin_orbit_eV": 3.78, "least_direct_gap_with_spin_orbit_eV": 4.3}, "ground_state": {"method": "r²SCAN+rVV10", "program": "dft", "energy_above_hull_meV_per_atom": 33, "band_gap_eV": 3.61, "band_gap_with_spin_orbit_eV": 3.17, "magnetic_order": "none"}, "run_times": {"this_property": ["HSE06 single point (6 atoms, 32 k-points): 8 s on 16 vCPUs (Intel Xeon).", "HSE06+SOC single point (6 atoms, 32 k-points): 14 s on 16 vCPUs (AMD EPYC).", "Together these used 5.9 vCPU-minutes."]}}